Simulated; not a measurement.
{"formula": "Cs2LiGdBr6", "space_group": "Fm-3m", "property": "Bader charges", "method": {"name": "r²SCAN+rVV10, with Bader's analysis of the density", "program": "our DFT code", "known_error": "In our tests on over 100 crystals, our DFT code's and VASP's mean charges of an element differed by 0.01 e in the median, and by about 0.3 e at most, in perchlorates, where our DFT code's match a calculation with all the electrons."}, "notes": ["A Bader charge is not an oxidation state: in a salt it's usually smaller, and in an alloy it also counts how the atoms share the space.", "Our own script averages the atoms' charges, and gives any maximum of the density on a bond between two like atoms of a non-metal or metalloid to those atoms.", "The remaining notes are on the crystal's structure and ground state.", "The gap of a halide in r²SCAN+rVV10 is typically 25 to 35% too narrow, by our tests.", "r²SCAN+rVV10 can choose the wrong magnetic order, or give one to a crystal that really has none."], "caution": "The crystal's structure or ground state is in some doubt; see the notes after the results.", "values": {"mean_charges_e": {"Cs": 0.86, "Li": 0.91, "Gd": 1.99, "Br": -0.77}, "mean_basin_volumes_Å3": {"Cs": 38.9, "Li": 3.9, "Gd": 16.6, "Br": 39.1}}, "structure": {"cell": {"a": 11.004}, "sites": [["Cs", "8c", 0.25, 0.25, 0.25], ["Li", "4a", 0, 0, 0], ["Gd", "4b", 0.5, 0.5, 0.5], ["Br", "24e", 0.2457, 0, 0]], "relaxed_in": "r²SCAN+rVV10", "starting_structure": "a calculated one from the Open Quantum Materials Database"}, "ground_state": {"method": "r²SCAN+rVV10", "program": "our DFT code", "energy_above_hull_meV_per_atom": 0, "magnetic_order": "ferromagnetic", "kind_of_order_is_decided_in_this_method": false}, "notes_on_the_results": {"notes": ["The remaining notes are on the crystal's structure and ground state.", "The magnetic order is undecided, since the lowest states are too close to rank with confidence. The spins lie 7.8 Å or more apart and hardly couple, so they would be paramagnetic at all but the lowest temperatures."]}, "run_times": {"this_property": ["Our DFT code, r²SCAN+rVV10 single point with Bader charges (10 atoms, 128 k-points, spin-polarised): 66 s on 4 vCPUs (Intel Xeon)."]}}